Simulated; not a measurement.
{"formula": "Na3SbO(PO4)2", "space_group": "P2_12_12_1", "property": "refractive index and optical absorption", "method": {"name": "r²SCAN by independent particles, moved to HSE06's gap, without excitons, local fields, phonons or spin–orbit coupling", "program": "dft", "known_error": "In our tests on 54 crystals with direct gaps over 1.2 eV, it missed the refractive index measured below the gap by 3% on average, while Abbe numbers were about a quarter too high, and absorption near the edge was often only half the measured."}, "notes": ["If p, d or f levels of Sb form a band edge, spin–orbit coupling mixes them, which can brighten a weak or forbidden transition, though not one that parity forbids, and can shrink the spread between polarisations.", "The remaining notes are on the crystal's structure and ground state.", "The gap in r²SCAN is typically 20 to 30% too narrow, by our tests."], "values": {"refractive_index_at_long_wavelengths": 1.58, "electronic_permittivity": 2.51, "refractive_index_at_589_nm": 1.6, "refractive_index_at_589_nm_by_polarisation": {"along a": 1.59, "along b": 1.6, "along c": 1.61}, "birefringence_at_long_wavelengths": 0.021, "birefringence_at_589_nm": 0.022, "abbe_number": 54, "onset_of_direct_absorption_at_1_per_μm_eV": 5.08, "onset_above_band_gap_eV": 0.27, "onset_of_direct_absorption_at_10_per_μm_eV": 6.41, "direct_absorption_at_589_nm_per_μm": 0, "efficiency_of_an_ideal_solar_cell_0.5_μm_thick_by_direct_absorption_percent": 0.0}, "structure": {"cell": {"a": 6.991, "b": 9.287, "c": 12.363}, "sites": [["Na", "4a", 0.1243, 0.1073, 0.1549], ["Na", "4a", 0.1867, 0.2547, 0.7574], ["Na", "4a", 0.2436, 0.5852, 0.5142], ["Sb", "4a", 0.0238, 0.7464, 0.0038], ["P", "4a", 0.2251, 0.3745, 0.2979], ["P", "4a", 0.2342, 0.9695, 0.4209], ["O", "4a", 0.0448, 0.289, 0.3442], ["O", "4a", 0.0477, 0.0419, 0.4712], ["O", "4a", 0.0915, 0.696, 0.8531], ["O", "4a", 0.0951, 0.9533, 0.9855], ["O", "4a", 0.2068, 0.5303, 0.3304], ["O", "4a", 0.2226, 0.3045, 0.5558], ["O", "4a", 0.2393, 0.8155, 0.457], ["O", "4a", 0.2384, 0.3379, 0.1808], ["O", "4a", 0.2502, 0.0076, 0.8014]], "relaxed_in": "r²SCAN", "starting_structure": "a calculated one from the Materials Project"}, "ground_state": {"method": "r²SCAN", "program": "dft", "energy_above_hull_meV_per_atom": 0, "magnetic_order": "none"}, "notes_on_the_results": {"notes": ["Every transition is moved up by 1.12 eV, which makes the least direct gap 4.86 eV, as in HSE06. The band gap in HSE06 is 4.81 eV, and without phonons nothing is absorbed between the two.", "The transition across r²SCAN's least direct gap, at Γ, is weak: its Kane energy 2|p|²/m is 0.03 eV, as a mean over polarisations (0.00 along a, 0.07 along b and 0.01 along c). That is summed over the 3 transitions within about 0.03 eV of the lowest. The first transition at that point whose mean Kane energy is 1 eV or more lies 1.34 eV higher.", "Some polarisation reaches 1 per μm at 5.00 eV, and at 5.27 eV all of them do, a spread of 0.27 eV. By axis, it is first reached at 5.17 eV along a, 5.00 eV along b and 5.27 eV along c.", "Up to 12 eV, the mean ε₂, smoothed by 0.1 eV, has peaks of 1.1 at 6.7 eV and 3.1 at 10.8 eV.", "The onsets share the error of HSE06's gap. In our tests on crystals other than halides to which it gave 4 to 6 eV, HSE06 missed 14 measured band gaps by 0.4 eV on average, nearly always too narrow, and 28 edges of absorption by as much, either way."]}, "run_times": {"this_property": ["HSE06 single point with band energies (60 atoms, 8 k-points, bands at 5 k-points): 62 s on 32 vCPUs (Intel Xeon).", "r²SCAN single point with independent-particle optics (60 atoms, 24 k-points, 386 bands, k·p interpolation between the k-points): 59 s on 16 vCPUs (AMD EPYC).", "r²SCAN single point with independent-particle optics (60 atoms, 24 k-points, 1 k-point for the optics, 101 empty bands): 39 s on 16 vCPUs (AMD EPYC).", "Together these used 59 vCPU-minutes."]}}